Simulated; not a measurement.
{"formula": "BaCo2(PO4)2", "space_group": "R-3", "property": "dielectric response", "method": {"name": "r²SCAN+U (U = 2.3 eV on Co) finite displacements for the vibrations and the Born charges, by forces and Berry phases, and HSE06 perturbation theory for the electronic permittivity, at 0 K, in its magnetic order", "program": "dft", "known_error": "In our tests of this method on magnetic insulators in which HSE06 gave a value, most of them with a U, the electronic permittivity was typically 5% from the measured one (12 crystals, whose mean errors reached 10%), and the static one typically 7% (15, many measured at room temperature, whose mean errors reached 21%)."}, "notes": ["Those differ slightly, which adds to the error of any difference between the runs, and can by itself fail a check.", "Perturbation theory here doesn't take r²SCAN with spin, so the electronic permittivity is HSE06's, on the same structure.", "The indices and the reflectance, at normal incidence, hold well below the gap and above the vibrations, and the polarisability is by Clausius and Mossotti's relation. A single permittivity is a mean over directions, and the single index and the reflectance follow from the mean electronic permittivity. The principal indices are listed lowest first, and the birefringence is their spread.", "Tensors have x along a and y in the plane of a and b, and a Born tensor is that of the atom at its site's listed position, with a row for each direction of the field. An element's sites are numbered in the structure's order.", "The listed frequencies are harmonic, at Γ and transverse, with each degenerate set given once. Stability away from Γ wasn't calculated.", "The remaining notes are on the crystal's structure and ground state.", "In our tests on oxides, the gap in r²SCAN with a U missed measured ones by 0.5 eV on average, and was about as often too wide as too narrow.", "r²SCAN+U can choose the wrong magnetic order, or give one to a crystal that really has none."], "caution": "The crystal's structure or ground state is in some doubt; see the notes after the results.", "values": {"static_permittivity": 9.48, "electronic_permittivity": 3.07, "ionic_permittivity": 6.41, "refractive_index": 1.75, "principal_refractive_indices": [1.726, 1.764, 1.764], "birefringence": 0.038, "reflectance_below_the_gap": 0.075, "electronic_polarisability_Å3_per_formula_unit": 15.5, "static_permittivity_tensor": [[9.06, 0, 0], [0, 9.06, 0], [0, 0, 10.3]], "electronic_permittivity_tensor": [[3.11, 0, 0], [0, 3.11, 0], [0, 0, 2.98]], "born_charges_e": [{"site": "Ba", "mean": 2.78, "tensor": [[2.75, -0.01, 0], [0.01, 2.75, 0], [0, 0, 2.86]]}, {"site": "Co", "mean": 2.26, "tensor": [[2.4, 0, 0], [0, 2.4, 0], [0, 0, 1.96]]}, {"site": "P", "mean": 3.6, "tensor": [[3.63, -0.01, 0], [0.01, 3.63, 0], [0, 0, 3.55]]}, {"site": "O1", "mean": -1.75, "tensor": [[-1.49, 0.01, 0], [-0.01, -1.49, 0], [0, 0, -2.28]]}, {"site": "O2", "mean": -1.83, "tensor": [[-1.68, 0.43, -0.37], [0.43, -2.27, 0.51], [-0.34, 0.46, -1.55]]}], "infrared_active_frequencies_cm-1": [85, 97, 192, 262, 295, 421, 460, 506, 583, 917, 923, 1085], "permittivity_that_each_adds": [1.2, 1.81, 0.68, 1.37, 0.33, 0.0, 0.02, 0.12, 0.2, 0.05, 0.5, 0.14], "other_optical_frequencies_cm-1": [141, 179, 194, 269, 272, 367, 433, 563, 593, 930, 939, 1166], "highest_polar_longitudinal_frequency_cm-1": 1168}, "structure": {"cell": {"a": 4.86, "c": 23.264}, "sites": [["Ba", "3a", 0, 0, 0], ["Co", "6c", 0, 0, 0.1703], ["P", "6c", 0, 0, 0.4256], ["O", "6c", 0, 0, 0.3605], ["O", "18f", 0.0116, 0.309, 0.5526]], "relaxed_in": "r²SCAN+U (U = 2.3 eV on Co)", "starting_structure": "a measured one from the Crystallography Open Database"}, "ground_state": {"method": "r²SCAN+U", "program": "dft", "energy_above_hull_meV_per_atom": 0, "magnetic_order": "ferromagnetic", "kind_of_order_is_decided_in_this_method": false}, "notes_on_the_results": {"notes": ["Of the 6.41 that the ions add to the mean permittivity, 1.81 comes from the vibration at 97 cm⁻¹ (kinetic energy 68% Ba and 20% O), 1.37 from that at 262 cm⁻¹ (51% Co and 40% O) and 1.20 from that at 85 cm⁻¹ (66% Ba, 17% Co and 12% O). The polar vibrations' mean frequency, weighted by what each adds and taken over inverse squares, is 126 cm⁻¹.", "The lowest optical vibration's kinetic energy is 66% Ba, 17% Co and 12% O, and the highest one's 56% O and 44% P.", "The structure's symmetry forbids piezoelectricity.", "For comparison, the crystal was relaxed again and calculated wholly in PBEsol, with a U of 3.32 eV on Co. Its volume there is 1.5% smaller. That gives a mean electronic permittivity of 3.54 and a static one of 11.0, with the lowest vibration at 81 cm⁻¹. That relaxation, and any run in PBEsol with phonons or Berry phases, count in this record's times, but not in its values.", "The remaining notes are on the crystal's structure and ground state.", "The magnetic order is undecided, since the lowest states are too close to rank with confidence."]}, "run_times": {"this_property": ["r²SCAN+U finite-difference Γ-point phonons with their ground state (13 atoms, 64 k-points, spin-polarised): 6.0 min on 16 vCPUs (AMD EPYC).", "r²SCAN+U single point with Berry-phase polarisation (13 atoms, 5×5×5 k-mesh, spin-polarised): 37 s on 4 vCPUs (AMD EPYC).", "r²SCAN+U single point with Berry-phase polarisation, 13 runs (13 atoms, 5×5×5 k-mesh, spin-polarised): 34 to 52 s each on 16 vCPUs (AMD EPYC), summing to 9.2 min.", "HSE06 single point (13 atoms, 25 k-points, spin-polarised): 52 s on 16 vCPUs (AMD EPYC).", "HSE06 DFPT permittivity and Born charges with their ground state (13 atoms, 25 k-points, spin-polarised): 7.5 min on 16 vCPUs (AMD EPYC).", "PBEsol+U single point (13 atoms, 64 k-points, spin-polarised): 10 s on 4 vCPUs (AMD EPYC).", "PBEsol+U search for the lowest filling of the orbitals, 2 runs (13 atoms, 25 k-points, spin-polarised, light settings): 4 s to 2.0 min each on 4 vCPUs (AMD EPYC).", "PBEsol+U single point, 6 runs (13 atoms, spin-polarised): from 6 s (32 k-points, light settings) to 39 s (64 k-points) on 4 vCPUs (AMD EPYC), summing to 1.9 min.", "PBEsol+U relaxation (13 atoms, 64 k-points, spin-polarised, 7 steps): 16 s on 4 vCPUs (AMD EPYC).", "PBEsol+U single point with band energies, 2 runs (13 atoms, 256 k-points, spin-polarised): 11 s (bands at 45 k-points) and 13 s (bands at 70 k-points) on 16 vCPUs (AMD EPYC).", "PBEsol+U DFPT Γ-point phonons, permittivity and Born charges with their ground state (13 atoms, 108 k-points, 144-point k-mesh for the field's response in a reduced basis, spin-polarised): 4.1 min on 16 vCPUs (AMD EPYC).", "Together these used 7.8 vCPU-hours."]}}